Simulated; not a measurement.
{"step": "Ti(CH3CH(CH3)O)4* → Ti(CH3CH(CH3)O)3* + CH3CH(CH3)O*", "face": "C54-TiSi₂(111)", "about": "Part of a network of reactions for the thermal atomic layer deposition of TiSi2 on itself. The slab was cut from the crystal at rev-vdW-DF2's lattice (a = 4.805, b = 8.267, c = 8.541 Å), and is 6.9 Å thick, with its lowest 42% of atoms held and Si outermost. In rev-vdW-DF2 it had the lowest surface energy of 26 endings of 9 low-index faces that aren't polar, each in its smallest cell, at chemical potentials midway between those of the film's equilibria with its two neighbouring solids. In rev-vdW-DF2's tests of this slab with Cl, CO and an adatom, a finer k-mesh than the energies' moved an energy of adsorption by up to 0.01 eV (1.1%), a wider cell (where the site was the same) by 0.006 eV (0.5%), and more held layers by 0.04 eV (3.5%), where the percentages are of those energies' mean size. The film is taken to be this form of the crystal, though it may grow in another, or be amorphous.", "method": "Plane-wave PAW DFT in our DFT code. rev-vdW-DF2 made the structures and vibrations, from starts that learned potentials proposed, and r²SCAN+rVV10, optB88-vdW and RPBE are single points on those structures. optB88-vdW is close kin to rev-vdW-DF2, so their agreement shows little, and RPBE has no dispersion, so it binds large fragments too weakly. A star marks what is adsorbed. Each fragment is alone in its cell on a clean face, where a film that grows is crowded and rough. Energies are electronic, with no zero-point energy unless they say so. The slab is Ti32Si64, with its lowest 40 atoms held, in a cell of 1.82 nm² by 27.5 Å, with a dipole correction. Its k-mesh is 2×2 shifted for structures and 2×2 shifted for energies, which are extrapolated from a Gaussian smearing of 0.2 eV. Each energy had a search for lower electronic states. rev-vdW-DF2's also tested for a magnet, and the other methods have spin only where it found one. Wavenumbers are with the slab held still, so by the reduced mass the stretch of a bond to one of its atoms is too low, by up to about half where that atom is much the lighter. Reactants and products are each at their lowest found, and apart, from runs that aren't among those timed here. For a metal complex that any cycle doses, a whole silane, H2, O2, O3 and N2O, that is only among the forms in which it lands from the gas. Free molecules and solids were relaxed in rev-vdW-DF2 too, in cells and meshes of their own, and each method has one cutoff for them and the slab. Atoms count as bonded within 1.22 times the sum of their covalent radii plus 0.1 Å, and hollows of different stacking aren't told apart.", "search": "The learned potential PET-MAD began 18 scans and 40 guesses with the bonds half made, and refined the lowest, which it also tried at 24 other places. Another learned potential climbed from 32 copies of the lowest tops. DFT tried 4 of the lowest paths, and a lower one may exist. Moves between sites and conformers are taken to be faster than the step. One calculator jumped between all these structures, which is the likely cause of any warning on its trajectory's energy.", "known_errors": ["Against 15 barriers of small molecules on Ru, Rh, Ir and NiAl, derived from measurements (three are those of functionals that match molecular beams, one of them RPBE), the mean absolute error was 0.41 eV (46% of the mean size) in rev-vdW-DF2, 0.50 (55%) in r²SCAN+rVV10, 0.35 (39%) in optB88-vdW and 0.16 (18%) in RPBE. On average rev-vdW-DF2 put the 7 from the gas 0.56 eV (77%) too low, the 5 splittings on the surface 0.29 eV (31%) too low and the 3 recombinations 0.28 eV (22%) too high. In rev-vdW-DF2, 29 differences between them of over 0.2 eV (0.87 on average) were 58% off, and 86% had the right sign. So rev-vdW-DF2 missed our pass mark (0.2 eV and 25%, with differences under 50% off and 85% right in sign). RPBE met it. Trends between faces are barely tested. No measured case had a halogen, a precursor or a large ligand, or was on Mo or a silicide.", "In all 26 whole reactions that were checked against tabulated enthalpies (of metal halides, carbonyls and RuO₄), all four methods put the way from the gaseous precursor to the film too far uphill, by a mean 1.6 to 1.9 eV a molecule (47% to 57% of the mean size). Their spread doesn't show this error, and how it's shared among the steps is unknown.", "A random 162 steps were searched again on PET-MAD alone, about three times as hard and from another seed. In rev-vdW-DF2 its top was over 0.1 eV lower (about 14% of a typical barrier) in 24, and that much higher in 11. Only 10 of the lower ones were converged saddles that lead to the products, and those were at most 0.5 eV lower.", "As a test of the program alone, VASP made r²SCAN+rVV10 single points on the same structures for 1099 steps of smaller fragments without spin. Its barriers differed from our DFT code's by a mean 0.004 eV (0.6% of their mean size), and by at most 0.03."], "outcome": "The top is a saddle that was converged on DFT's forces, with a negative curvature along its mode. DFT relaxations from its two sides gave the structures before and after it. Those could stop at 0.05 eV/Å, so either may be a shelf and no true minimum.", "top_above_the_reactants_eV": {"rev-vdW-DF2": 1.4, "r²SCAN+rVV10": 1.46, "optB88-vdW": 1.44, "RPBE": 1.27, "range": "0.19 eV, 14% of their mean size (0.06 eV without RPBE)"}, "top_above_the_free_molecule_eV": {"rev-vdW-DF2": -0.52, "r²SCAN+rVV10": -0.62, "optB88-vdW": -0.73, "RPBE": 1.58, "range": "2.31 eV, 268% of their mean size (0.21 eV without RPBE)", "signs": "differ, but only by RPBE's"}, "reaction_energy_eV": {"rev-vdW-DF2": -0.07, "r²SCAN+rVV10": -0.01, "optB88-vdW": 0.05, "RPBE": -0.18, "range": "0.23 eV, of values near zero (0.12 eV without RPBE)", "signs": "differ"}, "rates": {"about": "By transition-state theory, at kT/h over the highest in free energy of the top and the two sides, with no tunnelling, diffusion or count of equivalent paths. Where two fragments meet, a constant is per site, and is to be multiplied by both coverages. The adsorbate's atoms vibrate harmonically on a rigid slab, with imaginary modes and those under 50 cm⁻¹ raised to that, which understates the entropy of what is loosely bound.", "°C": [200, 300, 400], "forward": {"rev-vdW-DF2_zero_point_change_to_the_top_eV": -0.02, "rev-vdW-DF2_prefactor_over_the_top_at_300_°C_per_s": "3.1e+12", "log10_rate_constant_per_s": {"rev-vdW-DF2": [-2.2, 0.3, 2.2], "r²SCAN+rVV10": [-2.8, -0.2, 1.7], "optB88-vdW": [-2.6, 0.0, 1.9], "RPBE": [-0.9, 1.5, 3.1], "range": [1.9, 1.7, 1.4], "range_without_RPBE": [0.6, 0.5, 0.5]}}, "backward": {"rev-vdW-DF2_zero_point_change_to_the_top_eV": 0.01, "rev-vdW-DF2_prefactor_over_the_top_at_300_°C_per_s": "1.4e+11", "log10_rate_constant_per_s": {"rev-vdW-DF2": [-4.5, -1.8, 0.1], "r²SCAN+rVV10": [-4.5, -1.8, 0.1], "optB88-vdW": [-3.7, -1.1, 0.7], "RPBE": [-4.3, -1.6, 0.3], "range": [0.8, 0.7, 0.6], "range_without_RPBE": [0.8, 0.7, 0.6]}}, "from_the_gas": {"about": "Of an ideal gas that is trapped at every collision, and then either leaves or takes this step, on 15 sites a nm².", "collisions_per_site_and_s_at_10_Pa": [4800.0, 4400.0, 4000.0], "log10_chance_per_collision": {"rev-vdW-DF2": [-3.5, -4.3, -4.8], "r²SCAN+rVV10": [-2.5, -3.4, -4.1], "optB88-vdW": [-1.4, -2.5, -3.3], "RPBE": [-25.9, -22.8, -20.6], "range": [24.5, 20.3, 17.3], "range_without_RPBE": [2.1, 1.8, 1.5]}}}, "in_rev-vdW-DF2": {"apart": {"Ti(CH3CH(CH3)O)4*": "Ti to 2 Si and 1 Ti; O to 1 Si (×2)", "Ti(CH3CH(CH3)O)3*": "Ti to 3 Si and 1 Ti; O to 1 Si", "CH3CH(CH3)O*": "O to 1 Si and 1 Ti"}, "along_the_path": {"before": {"eV_against_the_top_on_the_structures_mesh": -0.54, "parting_Ti1–O34_Å": 2.01, "bonded": "Ti to 2 Si; O to 1 Si (×2)"}, "top": {"eV_against_the_top_on_the_structures_mesh": 0.0, "parting_Ti1–O34_Å": 2.96, "bonded": "Ti to 3 Si; O to 1 Si (×2)"}, "after": {"eV_against_the_top_on_the_structures_mesh": -0.42, "parting_Ti1–O34_Å": 4.21, "bonded": "Ti to 2 Si and 1 Ti; O to 1 Si (×2)"}}, "at_the_top": {"bonds_to_the_slab_Å": {"Ti1–Si(s)": [2.85, 2.92, 3.08], "O12–Si(s)": [1.79], "O34–Si(s)": [1.69]}, "own_bonds_Å": {"C2–C6": 1.52, "C6–C8": 1.52, "Ti1–O12": 2.06, "C6–O12": 1.47, "C13–C17": 1.52, "C17–C19": 1.52, "Ti1–O23": 1.82, "C17–O23": 1.43, "C24–C28": 1.52, "C28–C30": 1.52, "C28–O34": 1.46, "C35–C39": 1.52, "C39–C41": 1.52, "Ti1–O45": 1.75, "C39–O45": 1.43}, "bader_charge_e": -0.73, "bader_charges_e": {"Ti1": 1.87, "C2": 0.01, "C6": 0.44, "C8": 0.02, "O12": -1.31, "C13": 0.03, "C17": 0.51, "C19": 0.03, "O23": -1.04, "C24": 0.03, "C28": 0.46, "C30": 0.03, "O34": -1.33, "C35": 0.03, "C39": 0.48, "C41": 0.02, "O45": -1.05}, "work_function_eV": {"clean": 4.68, "with_it": 3.68}, "largest_move_of_a_slab_atom_Å": 0.23, "wavenumbers_cm-1": "43i 22 29 36 43 57 66 68 74 85 87 91 102 107 117 127 128 134 151 164 185 205 212 219 224 232 242 248 258 273 281 302 309 321 372 401 404 409 413 417 425 447 457 547 591 599 620 788 812 836 851 883 897 901 904 905 907 913 913 915 916 940 990 1080 1084 1087 1098 1114 1116 1122 1125 1146 1148 1152 1157 1303 1303 1306 1307 1309 1321 1326 1333 1342 1342 1346 1348 1359 1360 1364 1365 1420 1422 1423 1423 1425 1426 1428 1431 1434 1436 1438 1442 1448 1448 1450 1456 2850 2853 2867 2914 2934 2935 2937 2939 2941 2950 2956 2964 2986 3000 3005 3005 3006 3012 3016 3018 3018 3019 3021 3023 3025 3031 3033 3044", "structure_Å": "Ti1 0.00 0.00 1.82; C2 2.95 -2.26 2.83; H3 3.38 -2.69 1.92; H4 3.49 -2.68 3.69; H5 3.10 -1.17 2.82; C6 1.47 -2.61 2.93; H7 1.05 -2.20 3.87; C8 1.20 -4.10 2.86; H9 1.62 -4.53 1.93; H10 1.69 -4.60 3.71; H11 0.12 -4.32 2.89; O12 0.71 -1.93 1.87; C13 2.07 0.32 5.43; H14 2.63 1.25 5.23; H15 2.70 -0.53 5.12; H16 1.90 0.25 6.51; C17 0.75 0.34 4.68; H18 0.22 -0.62 4.86; C19 -0.17 1.46 5.15; H20 -1.07 1.52 4.51; H21 -0.49 1.27 6.19; H22 0.34 2.43 5.11; O23 1.00 0.44 3.27; C24 -0.02 4.90 3.26; H25 0.44 5.82 3.64; H26 -0.89 5.17 2.65; H27 -0.36 4.30 4.11; C28 0.98 4.12 2.41; H29 1.27 4.76 1.55; C30 2.26 3.74 3.15; H31 2.81 4.64 3.44; H32 2.90 3.13 2.50; H33 2.03 3.16 4.06; O34 0.32 2.94 1.89; C35 -3.73 0.02 3.56; H36 -3.29 0.18 4.55; H37 -3.86 0.99 3.06; H38 -4.73 -0.44 3.68; C39 -2.85 -0.90 2.73; H40 -3.33 -1.08 1.74; C41 -2.56 -2.24 3.40; H42 -3.50 -2.78 3.56; H43 -1.92 -2.86 2.76; H44 -2.07 -2.08 4.37; O45 -1.62 -0.24 2.45; Si(s) -1.04 -0.89 -0.69; Si(s) 0.80 -2.23 0.10; Si(s) 0.30 2.61 0.22"}}, "notes": ["Whatever has over nine atoms other than H is in a wider cell than the rest. Each energy is taken against its own cell's clean slab.", "In RPBE the reactant lies above the free molecule at this structure, so that method's rates here mean little."], "run_times": ["a search for a fragment's poses with the learned potential PET-MAD (141 atoms): 2,427 s on 16 vCPUs (Intel Xeon).", "a search for a step's saddles with the learned potential PET-MAD (141 atoms): 2,158 s on 16 vCPUs (Intel Xeon).", "rev-vdW-DF2 search for a saddle and its ends in our DFT code, with the learned potential PET-MAD choosing the steps, 2 runs (141 atoms): 1,799 to 2,283 s each on 16 vCPUs (Intel Xeon).", "rev-vdW-DF2 relaxation of a slab in our DFT code (96 atoms): 48 s on 16 vCPUs (AMD EPYC).", "rev-vdW-DF2 single point on a slab in our DFT code, with a search for lower electronic states, 3 runs (96 to 141 atoms): 40 to 223 s each on 16 vCPUs (AMD EPYC).", "r²SCAN+rVV10 single point on a slab in our DFT code, with a search for lower electronic states, 2 runs (96 to 141 atoms): 135 to 542 s each on 16 vCPUs (AMD EPYC, Intel Xeon).", "optB88-vdW single point on a slab in our DFT code, with a search for lower electronic states, 2 runs (96 to 141 atoms): 49 to 50 s each on 16 vCPUs (AMD EPYC).", "RPBE single point on a slab in our DFT code, with a search for lower electronic states, 2 runs (96 to 141 atoms): 27 to 33 s each on 16 vCPUs (AMD EPYC).", "searches for saddles and their ends with a learned potential, and not DFT (141 atoms): 28 s on one shared H100.", "rev-vdW-DF2 force constants of an adsorbate by finite differences in our DFT code, 8 runs (141 atoms): 814 to 1,383 s each on 16 vCPUs (AMD EPYC, Intel Xeon)."]}